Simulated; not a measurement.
{"material": "amorphous SiO₂/largely crystalline HfO₂ with an oxide layer of 75% P and 25% Ti", "family": "dipole layers between amorphous silica and largely crystalline hafnia", "design": {"dopant": "P", "codopant": "Ti", "share": 25}, "added_cations_1e14_per_cm2": {"P": 5.44, "Ti": 1.81}, "method": "Learned potentials made this structure. NEP89 quenched the two films, and PET-MAD relaxed them, and then, with every mass set to 25 u, melted the middle of the stack at 5000 K, held it at 3200 K for 4.5 ps, cooled it to 1400 K in 9 ps and then to 100 K, and relaxed it. r²SCAN at 500 eV (PAW, Γ point, dipole correction) then relaxed it for up to 12 steps, towards 0.12 eV/Å. Atoms tagged 0 stayed where the potentials put them, and those tagged 2 moved as one body. The undoped stacks' and crystalline oxides' values were calculated beforehand in the DFT code, with the same PAW files. A threshold shift is the vacuum step of a blank, which is the same stack with a layer of HfO₂, less this stack's. Each film's order is measured by the strongest Bragg peak of its outermost 12 cations, which is 1 in a perfect crystal. With only that many atoms, even a glass has a sizeable peak by chance. They are mostly atoms that are held during the melt, so either film can be less ordered nearer the layer. A cell counts only if a chain of bonds to oxygen joins the silica to the hafnia. By our own rule, a bond is within 1.25 times the sum of two covalent radii, or 3.1 Å for Ag, Cd, Hg, Tl, Pb, Bi and Po. This test wasn't applied to the blank's cells, or to those of the check against measurements. In trials with P alone, no chain of bonds joined the silica to the hafnia in 3 of 16 cells. The shift of such a cell is that of two separate faces with the oxide between them, and not of a bonded gate stack.", "check_against_measurements": "This method missed its check: for six elements, differences between mean shifts were 0.32 V off, where 0.25 was allowed and predicting no change gives 0.44. That supports a large change's direction, and not its size. The other quantities are unchecked. No measured shift was compared for P. Measured with Ti alone, in other stacks: about +0.25 V for 1 nm of its oxide (Maeng et al., Applied Physics Letters 96, 082905, 2010).", "limits": "There is no silicon channel, gate metal or fixed charge, and the layer was put at the interface by hand. The potentials have no explicit long-range electrostatics. PET-MAD's energies favour large dipoles more than r²SCAN's do, so it probably exaggerates differences between layers. The slab's free faces can set its gap. The melt's height is fixed by an assumed volume for each oxide, which the added thickness mostly repeats.", "zero_of_the_shifts": "The blank only adds HfO₂ to HfO₂, which should shift nothing, yet its vacuum step lies 0.26 ± 0.05 V from that of the stack with no layer, for an unknown cause. So the zero of these shifts is unsure by about that much, and those from the blank were mostly more negative than the measured ones.", "threshold_shift_of_all_cells_V": {"mean": -0.419, "standard_error": 0.09, "cells": 112, "mean_from_the_stack_with_no_layer": -0.178}, "r2SCAN": {"vacuum_step_hafnia_less_silica_eV": -0.695, "slab_gap_eV": 3.394, "highest_filled_state_shares": {"Si": 0.0, "O": 0.96, "Hf": 0.04, "P": 0.0, "Ti": 0.0}, "lowest_empty_state_shares": {"Si": 0.01, "O": 0.19, "Hf": 0.03, "P": 0.01, "Ti": 0.75}, "threshold_shift_V": -1.157, "largest_force_left_eV_per_angstrom": 0.1, "dopants": {"P": {"effective_coordination_number": 3.91, "oxygen_bond_angstrom": 1.538, "share_of_its_oxygens_on_Si": 0.22, "share_of_its_oxygens_on_Hf": 0.61}, "Ti": {"effective_coordination_number": 3.16, "oxygen_bond_angstrom": 1.781, "share_of_its_oxygens_on_Si": 0.25, "share_of_its_oxygens_on_Hf": 0.25}}, "strongest_Bragg_peak_of_the_outermost": {"Hf": 1.0, "Si": 0.72}, "fewest_bonds_to_cut_to_part_the_films": 6, "Si_O_Si_bridges": 43, "oxygens_on_one_Si": 10, "O_O_bonds": 0}, "structure_from_the_learned_potentials": {"cell_angstrom": [10.5, 10.5, 30.0], "elements": "Si Si Si O O O O O Si O O O O O O O O O Si O Si O O O Si O O O O O Si O Si O O Si Si O Si Si Si O O O Si O O O Si O O Si O Si Si O O O O O O O O Si O O O Si Si O Si Si Hf O O Hf Hf O Hf O O O O O O Hf O Hf O Hf Hf O O Hf Hf O O O O Hf O O Hf O O O O Hf Hf Hf O Hf O O O O O Hf O O O O O Hf O Hf Hf O Hf O O O Hf O Hf O O O O O Hf O O O P O O P O Ti O P O O O O P O O O O O O O O Ti O O O P P", "tags": "101000110010010110110100101010110101100011110110011011010001100101011000122122212221121222221212122211121121112211112121112121221111222221211121111111111111111111111111111", "positions_angstrom": [[6.678, 7.534, 10.992], [5.356, 6.507, 5.867], [5.527, 1.614, 9.22], [4.18, 5.397, 5.706], [1.628, 4.806, 5.634], [1.114, 8.47, 7.801], [4.685, 2.411, 10.35], [6.119, 6.466, 16.775], [8.049, 5.33, 6.079], [6.78, 2.412, 8.532], [10.478, 1.914, 12.765], [6.089, 2.103, 6.015], [2.906, 4.525, 7.93], [2.556, 2.387, 12.059], [0.042, 10.028, 6.002], [8.566, 3.548, 11.692], [5.884, 7.512, 12.448], [6.75, 5.894, 5.274], [2.701, 5.576, 9.19], [7.454, 6.105, 11.054], [1.043, 8.726, 6.209], [5.571, 7.738, 9.814], [2.514, 9.02, 5.65], [9.442, 9.755, 8.335], [0.799, 1.072, 9.447], [4.476, 9.098, 7.553], [2.775, 7.985, 13.766], [7.927, 3.803, 6.587], [1.678, 10.349, 12.667], [8.487, 1.21, 6.784], [8.724, 5.048, 11.081], [0.794, 9.944, 9.858], [0.017, 8.71, 8.959], [9.976, 5.749, 11.801], [3.513, 2.834, 5.993], [1.532, 1.442, 12.896], [9.347, 2.102, 11.604], [0.571, 7.324, 5.548], [4.574, 1.642, 6.366], [4.758, 7.742, 8.387], [3.124, 2.8, 10.574], [10.196, 1.943, 10.255], [6.175, 0.348, 10.01], [7.559, 8.888, 11.039], [0.358, 5.767, 5.988], [2.225, 1.819, 9.633], [0.807, 7.957, 12.099], [5.62, 6.753, 7.45], [9.351, 6.058, 8.513], [1.436, 6.259, 10.01], [9.034, 4.849, 9.506], [4.083, 9.208, 5.972], [3.107, 4.418, 10.315], [0.941, 6.4, 11.58], [9.804, 0.37, 7.206], [9.66, 7.416, 9.382], [4.896, 7.964, 5.248], [0.142, 5.61, 7.608], [4.504, 1.344, 7.971], [8.259, 0.921, 11.626], [5.388, 7.923, 14.782], [0.369, 1.413, 7.911], [4.37, 0.25, 5.549], [4.906, 7.384, 16.354], [9.456, 5.36, 5.252], [2.019, 5.615, 12.463], [3.315, 7.041, 8.554], [1.511, 8.852, 13.285], [7.024, 10.424, 11.341], [8.207, 6.273, 7.399], [3.06, 4.377, 6.307], [7.349, 2.369, 6.996], [3.229, 5.37, 18.112], [9.891, 5.232, 24.696], [6.394, 8.039, 24.751], [9.002, 8.856, 18.095], [1.144, 9.19, 24.32], [9.893, 10.482, 24.697], [8.141, 3.939, 24.325], [4.065, 7.061, 18.773], [1.143, 7.72, 22.93], [1.141, 5.196, 22.738], [2.891, 5.232, 24.692], [8.438, 6.517, 18.26], [9.878, 1.136, 21.053], [2.893, 1.356, 23.222], [0.304, 7.926, 17.049], [8.144, 9.189, 24.325], [6.389, 2.789, 24.752], [6.392, 1.353, 23.227], [1.142, 3.94, 24.32], [8.14, 2.468, 22.938], [2.882, 1.161, 21.16], [2.893, 6.606, 23.222], [7.682, 9.948, 20.768], [4.651, 10.445, 22.739], [1.607, 6.516, 18.958], [2.893, 8.042, 24.747], [4.648, 5.196, 22.74], [4.643, 3.94, 24.322], [1.468, 1.189, 18.978], [2.404, 4.117, 19.426], [1.141, 0.175, 20.577], [8.143, 7.719, 22.936], [8.364, 8.106, 16.208], [9.913, 6.305, 21.055], [8.142, 5.193, 22.742], [2.869, 6.018, 14.146], [4.523, 7.665, 20.62], [0.995, 2.933, 18.38], [4.645, 7.72, 22.934], [9.89, 1.354, 23.224], [2.893, 6.532, 21.174], [8.491, 0.252, 19.122], [0.454, 9.14, 19.394], [6.294, 6.698, 21.015], [8.142, 10.444, 22.742], [8.083, 6.177, 20.213], [6.392, 5.23, 24.699], [7.145, 4.198, 19.936], [3.906, 0.051, 14.321], [10.019, 10.181, 16.707], [1.141, 10.445, 22.738], [8.659, 2.308, 19.445], [9.896, 8.041, 24.748], [4.674, 0.646, 20.411], [4.646, 9.19, 24.322], [1.14, 2.469, 22.93], [2.07, 8.402, 18.501], [9.644, 2.5, 17.851], [6.577, 1.162, 21.088], [8.42, 8.246, 20.056], [6.394, 6.603, 23.226], [4.643, 2.47, 22.932], [9.892, 6.605, 23.223], [6.393, 10.48, 24.7], [2.894, 10.482, 24.69], [6.877, 9.162, 18.01], [2.89, 2.792, 24.746], [5.757, 9.313, 20.582], [1.137, 5.336, 20.596], [3.114, 9.276, 20.046], [9.893, 2.791, 24.749], [10.346, 3.799, 19.958], [5.972, 6.753, 13.795], [1.887, 1.696, 14.478], [5.01, 0.346, 18.384], [5.738, 9.948, 17.405], [5.094, 4.476, 18.336], [5.415, 10.027, 14.343], [0.981, 6.06, 14.994], [2.012, 2.958, 15.32], [0.566, 9.07, 14.664], [4.939, 2.676, 19.953], [6.863, 2.513, 18.331], [6.131, 0.089, 16.076], [0.603, 9.23, 16.215], [7.31, 6.326, 14.291], [2.31, 2.588, 16.749], [0.531, 3.581, 15.194], [4.63, 8.85, 17.009], [2.023, 9.537, 16.735], [3.529, 6.514, 16.255], [9.34, 5.18, 16.002], [1.134, 4.864, 17.173], [7.953, 6.477, 16.421], [6.165, 10.395, 12.698], [4.889, 5.698, 13.798], [2.968, 3.997, 14.791], [0.326, 5.026, 15.871], [5.952, 3.461, 19.13]]}, "structure_after_r2SCAN": {"cell_angstrom": [10.5, 10.5, 30.0], "elements": "Si Si Si O O O O O Si O O O O O O O O O Si O Si O O O Si O O O O O Si O Si O O Si Si O Si Si Si O O O Si O O O Si O O Si O Si Si O O O O O O O O Si O O O Si Si O Si Si Hf O O Hf Hf O Hf O O O O O O Hf O Hf O Hf Hf O O Hf Hf O O O O Hf O O Hf O O O O Hf Hf Hf O Hf O O O O O Hf O O O O O Hf O Hf Hf O Hf O O O Hf O Hf O O O O O Hf O O O P O O P O Ti O P O O O O P O O O O O O O O Ti O O O P P", "tags": "101000110010010110110100101010110101100011110110011011010001100101011000122122212221121222221212122211121121112211112121112121221111222221211121111111111111111111111111111", "positions_angstrom": [[6.653, 7.576, 11.007], [5.356, 6.507, 5.867], [5.511, 1.637, 9.228], [4.18, 5.397, 5.706], [1.628, 4.806, 5.634], [1.114, 8.47, 7.801], [4.658, 2.461, 10.333], [5.963, 6.83, 16.826], [8.049, 5.33, 6.079], [6.78, 2.412, 8.532], [10.423, 2.064, 12.764], [6.089, 2.103, 6.015], [2.906, 4.525, 7.93], [2.528, 2.45, 12.084], [0.042, 10.028, 6.002], [8.515, 3.593, 11.671], [5.795, 7.57, 12.422], [6.75, 5.894, 5.274], [2.673, 5.595, 9.187], [7.441, 6.156, 11.076], [1.043, 8.726, 6.209], [5.568, 7.756, 9.808], [2.514, 9.02, 5.65], [9.442, 9.755, 8.335], [0.781, 1.072, 9.457], [4.476, 9.098, 7.553], [2.628, 8.164, 13.83], [7.927, 3.803, 6.587], [1.53, 10.474, 12.699], [8.487, 1.21, 6.784], [8.702, 5.094, 11.085], [0.786, 9.942, 9.858], [0.017, 8.71, 8.959], [9.972, 5.779, 11.789], [3.513, 2.834, 5.993], [1.464, 1.568, 12.94], [9.307, 2.156, 11.591], [0.571, 7.324, 5.548], [4.574, 1.642, 6.366], [4.758, 7.742, 8.387], [3.091, 2.824, 10.588], [10.166, 1.944, 10.25], [6.137, 0.378, 10.044], [7.537, 8.927, 11.066], [0.358, 5.767, 5.988], [2.205, 1.816, 9.665], [0.709, 8.038, 12.117], [5.62, 6.753, 7.45], [9.351, 6.058, 8.513], [1.43, 6.328, 10.019], [9.017, 4.868, 9.514], [4.083, 9.208, 5.972], [3.04, 4.44, 10.321], [0.915, 6.487, 11.589], [9.804, 0.37, 7.206], [9.652, 7.42, 9.374], [4.896, 7.964, 5.248], [0.142, 5.61, 7.608], [4.504, 1.344, 7.971], [8.229, 0.968, 11.631], [5.252, 8.188, 14.746], [0.369, 1.413, 7.911], [4.37, 0.25, 5.549], [4.746, 7.709, 16.344], [9.456, 5.36, 5.252], [2.021, 5.755, 12.478], [3.315, 7.041, 8.554], [1.35, 8.98, 13.313], [7.004, 10.46, 11.366], [8.207, 6.273, 7.399], [3.06, 4.377, 6.307], [7.349, 2.369, 6.996], [3.007, 5.772, 18.176], [9.604, 5.616, 24.743], [6.107, 8.422, 24.799], [8.751, 9.227, 18.121], [0.858, 9.574, 24.368], [9.606, 10.865, 24.744], [7.855, 4.323, 24.372], [3.801, 7.493, 18.814], [0.856, 8.104, 22.977], [0.854, 5.579, 22.785], [2.605, 5.616, 24.739], [8.244, 6.929, 18.308], [9.579, 1.472, 21.087], [2.606, 1.74, 23.269], [0.066, 8.221, 17.086], [7.858, 9.572, 24.372], [6.103, 3.173, 24.8], [6.105, 1.736, 23.274], [0.855, 4.324, 24.367], [7.853, 2.852, 22.986], [2.61, 1.539, 21.204], [2.607, 6.99, 23.269], [7.442, 10.391, 20.8], [4.364, 10.829, 22.786], [1.34, 6.872, 18.991], [2.607, 8.426, 24.794], [4.361, 5.58, 22.787], [4.356, 4.323, 24.369], [1.204, 1.53, 19.043], [2.17, 4.498, 19.47], [0.882, 0.514, 20.636], [7.856, 8.103, 22.983], [8.148, 8.451, 16.215], [9.648, 6.68, 21.088], [7.855, 5.576, 22.789], [2.768, 6.198, 14.199], [4.252, 8.086, 20.681], [0.806, 3.282, 18.428], [4.358, 8.104, 22.981], [9.604, 1.737, 23.272], [2.61, 6.934, 21.213], [8.246, 0.646, 19.124], [0.16, 9.504, 19.416], [6.007, 7.103, 21.06], [7.855, 10.827, 22.789], [7.811, 6.61, 20.265], [6.105, 5.614, 24.746], [6.879, 4.637, 19.954], [3.812, 0.343, 14.121], [9.81, 10.471, 16.653], [0.854, 10.829, 22.785], [8.458, 2.697, 19.434], [9.609, 8.425, 24.795], [4.401, 1.045, 20.422], [4.36, 9.574, 24.37], [0.854, 2.852, 22.978], [1.788, 8.764, 18.55], [9.456, 2.879, 17.854], [6.293, 1.553, 21.13], [8.115, 8.654, 20.097], [6.107, 6.987, 23.273], [4.356, 2.854, 22.98], [9.605, 6.988, 23.271], [6.106, 10.864, 24.748], [2.607, 10.866, 24.738], [6.648, 9.572, 17.988], [2.604, 3.176, 24.793], [5.49, 9.727, 20.594], [0.881, 5.705, 20.642], [2.795, 9.66, 20.104], [9.606, 3.175, 24.796], [10.114, 4.135, 19.993], [5.865, 6.965, 13.84], [1.738, 1.896, 14.526], [4.723, 0.687, 18.376], [5.493, 10.334, 17.386], [4.853, 4.863, 18.349], [5.302, 10.297, 14.353], [0.834, 6.274, 14.95], [1.826, 3.16, 15.375], [0.37, 9.234, 14.667], [4.703, 3.063, 19.954], [6.642, 2.927, 18.353], [5.88, 0.521, 16.076], [0.38, 9.484, 16.21], [7.211, 6.604, 14.356], [2.086, 2.784, 16.804], [0.354, 3.812, 15.238], [4.448, 9.203, 16.912], [1.796, 9.812, 16.729], [3.386, 6.806, 16.281], [9.21, 5.491, 16.064], [1.02, 5.157, 17.163], [7.8, 6.815, 16.464], [6.165, 10.431, 12.736], [4.8, 5.897, 13.925], [2.8, 4.188, 14.854], [0.177, 5.283, 15.874], [5.724, 3.866, 19.154]]}, "notes_on_the_results": {"note": "This is one small cell. Its step scatters from cell to cell by 0.6 to 1.2 V, depending on the layer, so only the mean of many is a prediction. A state's shares are as the DFT code divides it among the atoms, and another division would give other shares. In 32 of the 112 cells in the mean, cutting 3 bonds or fewer would part the two films. The other 80 have a mean shift of −0.44 ± 0.11 V."}, "run_times": ["melt and quench of 2 cells with the learned potential PET-MAD, 64 runs (171 atoms): 2,286 to 6,537 s each on 4 vCPUs (AMD EPYC, Intel Xeon).", "r²SCAN relaxation, 127 runs (171 atoms): 95 to 1,172 s each on 16 vCPUs (AMD EPYC, Intel Xeon).", "HSE06 single point, 3 runs (171 atoms): 509 to 821 s each on 16 vCPUs (AMD EPYC, Intel Xeon)."]}